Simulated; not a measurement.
{"formula": "Cu2Ru3O8", "space_group": "C2/m", "property": "a calculation that gave no result", "of": {"calculation": "magnetocrystalline anisotropy", "settings": {"functional": "r2SCAN", "self-consistent": false}}, "method": {"name": "magnetocrystalline anisotropy, for the crystal as relaxed in r²SCAN+U (U = 3 eV on Cu)", "program": "dft"}, "notes": ["The remaining notes are on the crystal's structure and ground state.", "r²SCAN+U can choose the wrong magnetic order, or give one to a crystal that really has none.", "Where Cu is beyond divalent, the gap and the moments can be false: r²SCAN with a U gave both to LaCuO₃, whose films are paramagnetic metals (Wang et al., arXiv:2504.07369, 2025)."], "caution": "The crystal's structure or ground state is in some doubt; see the notes after the results.", "structure": {"cell": {"a": 9.902, "b": 5.577, "c": 5.271, "beta": 101.85}, "sites": [["Cu", "4i", 0.2785, 0, 0.9336], ["Ru", "2a", 0, 0, 0], ["Ru", "4h", 0, 0.2805, 0.5], ["O", "4i", 0.096, 0, 0.3721], ["O", "4i", 0.376, 0, 0.6178], ["O", "8j", 0.1177, 0.241, 0.8612]], "relaxed_in": "r²SCAN+U (U = 3 eV on Cu)", "starting_structure": "a calculated one from the Open Quantum Materials Database"}, "ground_state": {"method": "r²SCAN+U", "program": "dft", "energy_above_hull_meV_per_atom": 117, "magnetic_order": "antiferromagnetic"}, "notes_on_the_results": {"notes": ["The anisotropy is not settled, since second variation couldn't be solved, and self-consistent runs alone aren't made for an order of so low a symmetry. The finest k-mesh has 168 points, with a smearing of 0.1 eV.", "The remaining notes are on the crystal's structure and ground state.", "In its magnetic order, a distortion strains the crystal by up to 1.5% and shifts atoms by up to 0.03 Å, which is averaged out in the structure that is given.", "The crystal has moments on Ru, which has no U, and in our tests on such compounds so narrow a gap in r²SCAN+U was typically a seventh of HSE06's.", "The ground state leaves out spin–orbit coupling, which is strong on Ru, and can change or remove the moments, and with them the order and any gap."]}, "run_times": {"this_calculation": ["r²SCAN single point with force-theorem magnetic anisotropy, stopped by an error (26 atoms, 60 k-points, spin-polarised): 73 s on 16 vCPUs (AMD EPYC).", "r²SCAN single point, 2 runs (26 atoms, spin-polarised): 51 s (60 k-points) and 1.9 min (168 k-points) on 16 vCPUs (AMD EPYC).", "pymatgen, Ewald sums of magnetic dipoles: 1 s on 4 vCPUs (Intel Xeon).", "Together these used 64 vCPU-minutes."]}}